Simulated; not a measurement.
{"property": "how strain changes a hop's barrier", "host": "wurtzite BeO", "formula": "BeO", "defect": "an interstitial As", "symbol": "As_i", "method": "Plane-wave PAW DFT, in a supercell of 224 sites with one k-point away from Γ, Gaussian smearing of 0.01 eV and no symmetry, at 0 K and without vibrations, dispersion or spin–orbit coupling. The starts are the lowest form and the highest saddle of the lowest path for long-range travel that a search with elastic bands had found in r²SCAN, without strain and with an older build. r²SCAN relaxed the atoms to 0.005 eV/Å without strain, and to 0.01 at each strain of the series. The saddle, to twice those forces, came from a minimum-mode search that tested its curvature and order once but not its ends, and was mostly followed by relaxations across that mode and our own Newton steps along it. HSE06 and PBEsol each moved the atoms again, without strain. Each method has its own lattice and elastic constants, and its cutoff's middle is 570 eV in r²SCAN, 510 eV in HSE06 and 510 eV in PBEsol. Each relaxed cell was searched for lower electronic states. A strained one starts from the unstrained structure and magnetic order, so another form may come lower under strain. Dipoles come from the stress less the perfect supercell's, averaged over the defect's own symmetry. Charged formation energies have Kumagai and Oba's correction, with r²SCAN's static permittivity and its slope in the strain. Their dipoles take the band edge's own slope, in place of the program's estimated offset. A barrier is a plain difference of energies.", "known_error": "This kind missed its check against measurements. The main methods missed five measured migration volumes, all small, by 93% of their mean size on average. Only one was in a host with a gap, germanium, where r²SCAN has the right sign but over twice the size. No saddle's anisotropy was checked. A migration volume can depend on the supercell's size, mostly in oxides and Ge. In r²SCAN a larger supercell changed 13 of 77 migration volumes by over 10% and 0.5 Å³, with a median of 19% among those. Ten of them were among the 32 in oxides, and two among the five in Ge.", "definitions": "Strain and stress are positive in tension. The conventional cell's a lies along x and its b in the plane of x and y, and tensors are listed as xx, yy, zz, yz, xz and xy. The elastic dipole is minus the formation energy's slope in the strain, with the atoms' chemical potentials fixed. The relaxation volume is that energy's slope in the pressure, where 1 Å³ is 6.24 meV/GPa. It's the crystal's change of volume at a fixed number of sites. An atom's listed neighbours are only its nearest, and may leave out bonds that are over about a tenth longer. A charged defect's values depend on where its electrons go, and have the Fermi level tied to the valence band's top unless they name the conduction band. Where a strain splits either edge, dipoles and slopes take its mean. The barrier is the saddle's energy over the lowest form's, which needn't lie beside it, and leaves out the defect's formation. The migration dipole is the saddle's less the mean over the lowest form's orientations, and a positive migration volume means that pressure raises the barrier. Under biaxial strain the crystal is a film on the named plane with a free face, and under uniaxial stress a bar along the named direction with free sides, both by linear elasticity. Slopes are for the printed orientation under each equivalent plane or direction. The series takes at each sign the one that lowers the energy most, as if the defect could turn, and does so for the form and the saddle separately, so it gives the easiest copy of this hop, which needn't be enough for long-range travel. The barrier's slopes hold only while a strain splits the lowest form's orientations by less than kT.", "notes": ["Another form lay within 0.15 eV of the lowest, and could fall below it under strain.", "This charge needn't be the stable one at a given Fermi level.", "At a biaxial strain of +2% in r²SCAN, the lowest form may have changed its form, as an atom moved 0.39 Å and its energy is 34 meV lower than the stresses account for."], "host_crystal": {"space_group": "P6_3mc", "a_b_c_Å": {"r²SCAN": [2.691, 2.691, 4.371], "HSE06": [2.684, 2.684, 4.357], "PBEsol": [2.692, 2.692, 4.371]}, "volume_per_atom_Å3": {"r²SCAN": 6.85, "HSE06": 6.8, "PBEsol": 6.86}, "bulk_modulus_GPa": {"r²SCAN": 225, "HSE06": 228, "PBEsol": 217}, "elastic_constants_in_r²SCAN_GPa": {"C11": 462, "C12": 125, "C13": 87, "C33": 501, "C44": 149, "C66": 168}, "band_gap_eV": {"r²SCAN": 8.56, "HSE06": 9.65, "PBEsol": 7.52}, "gap_under_pressure_meV_per_GPa": {"r²SCAN": 49.3, "HSE06": 50.0, "PBEsol": 48.1}}, "lowest_form": {"charge": -1, "net_spin_μB": 0, "structure_in_r²SCAN": {"point_group_within_0.1_Å": "m", "in_words": "One As has 1 O at 1.77 Å and 3 Be at 1.99 Å, and lies 0.20 Å from a site of O, which in the perfect crystal has 4 neighbours at a mean 1.65 Å. One Be has 4 O at 1.54 to 1.74 Å, and lies 0.57 Å from a site of Be, which in the perfect crystal has 4 neighbours at a mean 1.65 Å. One O lies between the sites, with 3 Be at 1.54 to 1.64 Å and 1 As at 1.77 Å. The host's other largest moves are Be by 0.44 Å, Be by 0.44 Å, O by 0.39 Å and O by 0.38 Å.", "nearest_atoms_Å": ["Be -0.30 -0.18 -1.16", "O 0.65 0.38 -0.09", "As -0.35 -0.20 1.25", "Be 0.87 1.94 -0.53", "Be 2.11 -0.22 -0.53", "O -1.75 -1.02 -1.22", "O 1.02 -1.27 -1.41", "O -0.59 1.52 -1.40", "Be 1.27 -1.21 1.81", "Be -0.41 1.71 1.81", "Be -2.05 -1.19 1.56"]}, "Bader_charges_and_volumes_in_r²SCAN": "As -0.91 e and 18.5 Å³; Be +1.76 e and 1.4 Å³; O -1.56 e and 8.7 Å³; the perfect host's Be +1.76 e and 1.4 Å³; the perfect host's O -1.76 e and 12.3 Å³", "elastic_dipole_eV": {"r²SCAN": [37.3, 43.5, 39.5, 3.5, 6.0, -5.3], "HSE06": [37.2, 43.4, 39.9, 3.4, 6.0, -5.3], "PBEsol": [35.4, 41.1, 36.6, 3.3, 5.7, -4.9]}, "relaxation_volume_Å3": {"r²SCAN": 28.6, "HSE06": 28.2, "PBEsol": 27.8}, "relaxation_volume_with_the_Fermi_level_at_the_conduction_band_Å3": {"r²SCAN": 20.7, "HSE06": 20.2, "PBEsol": 20.1}}, "saddle": {"charge": -1, "net_spin_μB": 0, "structure_in_r²SCAN": {"point_group_within_0.1_Å": "1", "in_words": "One As lies between the sites, with 1 O at 1.90 Å, 4 Be at 1.92 to 2.16 Å and 1 O at 2.10 Å. One O lies between the sites, with 2 Be at 1.48 to 1.61 Å and 1 As at 1.90 Å. One Be lies between the sites, with 2 O at 1.59 Å, 1 O at 1.78 Å, 1 As at 1.92 Å and 2 Be at 2.08 to 2.09 Å. A site of O, which in the perfect crystal has 4 neighbours at a mean 1.65 Å, is empty, with 1 Be at 1.77 Å and 2 Be at 1.93 to 1.94 Å from its middle. A site of Be, which in the perfect crystal has 4 neighbours at a mean 1.65 Å, is empty, with 3 O at 1.96 to 2.01 Å from its middle. The host's other largest moves are O by 0.36 Å, O by 0.36 Å, O by 0.36 Å and Be by 0.32 Å.", "nearest_atoms_Å": ["Be -0.04 1.40 -0.45", "O 0.21 -1.45 -0.67", "As -0.08 -0.15 0.68", "Be 0.02 -0.80 -1.99", "O -1.54 1.91 -0.25", "O 1.45 1.90 -0.26", "Be 1.41 -1.58 0.40", "O -0.03 0.95 -2.17", "Be -1.61 -1.53 0.69", "O -0.07 0.91 2.50", "Be -1.55 1.76 -1.84", "Be 1.47 1.76 -1.85", "Be -0.02 -0.80 2.74"]}, "Bader_charges_and_volumes_in_r²SCAN": "As -0.92 e and 17.8 Å³; O -1.58 e and 9.9 Å³; Be +1.70 e and 1.4 Å³", "elastic_dipole_eV": {"r²SCAN": [39.1, 44.3, 41.4, -12.0, -3.5, -2.2], "HSE06": [38.9, 44.2, 41.7, -12.2, -3.5, -2.2], "PBEsol": [37.8, 40.8, 38.0, -12.5, -3.2, -2.0]}, "relaxation_volume_Å3": {"r²SCAN": 29.7, "HSE06": 29.3, "PBEsol": 28.7}, "relaxation_volume_with_the_Fermi_level_at_the_conduction_band_Å3": {"r²SCAN": 21.8, "HSE06": 21.3, "PBEsol": 21.0}}, "hop": {"largest_moves_between_its_ends": "As by (0.0, -1.3, -1.7) Å, O by (0.0, -1.1, -1.0) Å and O by (0.0, -0.9, -1.0) Å", "barrier_eV": {"r²SCAN": 1.05, "HSE06": 1.06, "PBEsol": 0.95}, "migration_dipole_eV": {"r²SCAN": [-1.3, 3.9, 1.9, -12.0, -3.5, -2.2], "HSE06": [-1.3, 3.9, 1.9, -12.2, -3.5, -2.2], "PBEsol": [-0.5, 2.6, 1.5, -12.5, -3.2, -2.0]}, "migration_volume_Å3": {"r²SCAN": 1.1, "HSE06": 1.0, "PBEsol": 0.9}, "slopes_of_the_barrier": {"meV_per_%_of_biaxial_strain": {"(0 0 1)": {"r²SCAN": -20, "HSE06": -19, "PBEsol": -16}}, "meV_per_%_of_strain_under_uniaxial_stress": {"[1 0 0]": {"r²SCAN": 25, "HSE06": 26, "PBEsol": 13}, "[1 1 0]": {"r²SCAN": 1, "HSE06": 1, "PBEsol": 6}, "[0 1 0]": {"r²SCAN": -48, "HSE06": -48, "PBEsol": -37}}}, "classical_rates_with_an_assumed_prefactor_of_1e13_per_s": {"at_400_°C": {"log10_of_hops_per_s": {"r²SCAN": 5.2, "HSE06": 5.1, "PBEsol": 5.9}, "factor_at_1_GPa_of_pressure": {"r²SCAN": 0.89, "HSE06": 0.89, "PBEsol": 0.91}, "range_of_the_methods_in_decades": 0.8}}}, "agreement_of_the_methods": "Each of the defect's volumes and slopes has 3 methods. Of the 8 that aren't close to zero, they agree on every sign, and their range is a median 11% of the largest size.", "series_in_r²SCAN": {"hydrostatic_pressure": {"volume_change_%": [-1.5, 0.0, 1.5], "pressure_GPa": [3.47, 0.0, -3.27], "lowest_form": {"mean_distance_from_As_to_its_1_nearest_O_Å": [1.76, 1.766, 1.772]}, "saddle": {"mean_distance_from_As_to_its_2_nearest_O_Å": [1.992, 2.0, 2.003]}, "barrier_eV": [1.068, 1.047, 1.023]}, "biaxial_strain_on_(0 0 1)": {"strain_%": [-2.0, -1.0, 0.0, 1.0, 2.0], "stress_GPa": [-12.19, -5.82, 0.0, 5.32, 10.16], "volume_change_per_unit_strain": 1.65, "lowest_form": {"mean_distance_from_As_to_its_1_nearest_O_Å": [1.747, 1.756, 1.766, 1.775, 1.792]}, "saddle": {"mean_distance_from_As_to_its_2_nearest_O_Å": [1.969, 1.981, 2.0, 2.02, 2.065]}, "barrier_eV": [1.015, 1.052, 1.047, 1.019, 1.105]}, "uniaxial_stress_along_[1 0 0]_unless_another_is_named": {"strain_%": [-1.0, 0.0, 1.0], "stress_GPa": [-4.33, 0.0, 4.08], "volume_change_per_unit_strain": 0.62, "lowest_form": {"direction": ["[1 0 0]", null, "[0 1 0]"], "mean_distance_from_As_to_its_1_nearest_O_Å": [1.761, 1.766, 1.767]}, "saddle": {"direction": ["[1 0 0]", null, "[0 1 0]"], "mean_distance_from_As_to_its_2_nearest_O_Å": [2.015, 2.0, 2.026]}, "barrier_eV": [1.071, 1.047, 1.084]}}, "run_times": ["r²SCAN relaxation and search for lower states of the perfect supercell, in the DFT code (224 atoms): 176 s on 8 vCPUs (AMD EPYC).", "r²SCAN relaxation and search for lower states, in the DFT code, 2 runs (225 atoms): 97 to 327 s each on 8 vCPUs (AMD EPYC, Intel Xeon).", "r²SCAN relaxations and searches for lower states under strain of the perfect supercell, in the DFT code, 4 runs (224 atoms): 192 to 613 s each on 8 vCPUs (AMD EPYC).", "r²SCAN relaxations and searches for lower states under strain, in the DFT code (225 atoms): 1,613 s on 8 vCPUs (AMD EPYC 9755).", "r²SCAN saddle search and search for lower states, in the DFT code (225 atoms): 474 s on 8 vCPUs (AMD EPYC).", "r²SCAN saddle searches and searches for lower states under strain, in the DFT code (225 atoms): 3,049 s on 8 vCPUs (AMD EPYC 9755).", "HSE06 relaxation and search for lower states of the perfect supercell, in the DFT code (224 atoms): 24 s on one H200.", "HSE06 relaxation and search for lower states, in the DFT code (225 atoms): 1,287 s on 8 vCPUs (Intel Xeon).", "HSE06 saddle search and search for lower states, in the DFT code (225 atoms): 1,394 s on 8 vCPUs (Intel Xeon).", "PBEsol relaxation and search for lower states of the perfect supercell, in the DFT code (224 atoms): 72 s on 8 vCPUs (AMD EPYC).", "PBEsol relaxation and search for lower states, in the DFT code (225 atoms): 166 s on 8 vCPUs (Intel Xeon).", "PBEsol saddle search and search for lower states, in the DFT code (225 atoms): 275 s on 8 vCPUs (Intel Xeon)."]}